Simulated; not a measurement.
{"subject": "Diffusion of one In adatom at a B step (with a triangular microfacet) of Zn(0001)", "series": ["Adatoms at a B step (with a triangular microfacet) of Zn(0001), in which the adatom changes", "In adatoms at a B step (with a triangular microfacet) of metals' close-packed faces, in which the substrate's metal changes"], "substrate": "The cell has Zn₁₀₈ and one adatom, in 7.78 × 18.63 Å at 90°, and is 25.9 Å high. It was cut from the hcp crystal (a = 2.594 Å in r²SCAN+rVV10, and r²SCAN+rVV10's c/a of 1.881), with close-packed rows along x, and its lowest 54 atoms are held. The slab is the vicinal (1 0 -1 8) face, whose straight steps have no kinks and lie only four or five rows apart. The clean slab was relaxed in each semilocal method, also from one random shake, which found nothing lower by over 0.02 eV. No other reconstruction was tried, whatever the real face does.", "method": {"r²SCAN+rVV10": "Plane-wave PAW in the DFT code, with a cutoff of 450 eV (the middle of a smooth one), 4 × 2 k-points shifted off Γ, Gaussian smearing of 0.15 eV extrapolated to zero, and a dipole correction. Sites and saddles were run without spin, unless a test of each found a lower magnetic state. Each site and saddle is converged to 0.03 eV/Å on DFT's own forces, and each saddle's DFT curvature along its path is negative or nearly zero, unless a doubt says otherwise. Forces had an SCF tolerance of 1e-6 eV an atom, which is looser than the default. Each energy had the default, and the program's search for lower electronic states.", "PBEsol": "Converged in the same way at its own lattice constant (+0.1%), with a cutoff of 420 eV. Its points began at r²SCAN+rVV10's, and it had no search of its own for other sites or paths.", "RPBE": "Converged in the same way at its own lattice constant (+3.2%), with a cutoff of 420 eV. Its points began at r²SCAN+rVV10's, and it had no search of its own for other sites or paths.", "search": "The learned potential PET-MAD-S v1.6.0, corrected to this case's 33 r²SCAN+rVV10 points, proposed the structures. From 18 unlike places it found 3 sites and traced 2 paths between sites, and 2 exchanges with one surface atom, of which DFT followed the lowest if it came within about 0.6 eV of the hops. Every energy here is DFT's, but which sites a saddle joins, and the stability of each point in other directions, rest on that corrected potential.", "left_out": "The energies have no zero-point or thermal part, and no spin–orbit coupling. The cell is neutral, and the surface has no defects but those named."}, "known_errors": ["Against 5 measured barriers along steps, r²SCAN+rVV10's median error is 35% (0.27 eV), and against 10 measured Ehrlich–Schwoebel barriers it is 0.15 eV (120% of their mean size), with 0.68 eV the worst. PBEsol's are 39% and 136%, and RPBE's 30% and 98%. Always guessing the median measured value would err by 18% and 0.05 eV (44%), so both miss our marks. It was noticed afterwards that one measured descent probably counts from a trap at the step's brink. Counted so, r²SCAN+rVV10's median error falls to 0.10 eV (85%), which still misses. Real steps have kinks, at which descent can be easier. On flat faces, mostly of metals, r²SCAN+rVV10's barriers have a median error of 26% against 87 measurements, which misses our mark of 20%.", "Against 26 measured adsorption energies of metal atoms, nearly all on metals, r²SCAN+rVV10's median error is 26% (0.53 eV; always guessing the measured median gives 15%), and it binds too strongly in 21. That misses our mark of 10%.", "A harder search from other starts, begun on another potential, was made for 7 random cases of this sort (1 slower one had not ended, and may do worse). It changed none of 27 barriers by over 0.03 eV, and 1 more had a value in only one of the searches. Rearranged structures are only met by chance, and it met one over 0.1 eV below the usual search's lowest in none of those cases.", "In 4 random cases at steps, one more layer with a finer k-mesh and more vacuum changed barriers by a mean of 0.02 eV (4% of their mean size) and at most 0.05 eV, and adsorption energies by a mean of 0.01 eV (1% or less of their mean size) and at most 0.01 eV. It changed one case's Ehrlich–Schwoebel barriers by more, from +0.09 to -0.06 eV by a hop, and from -0.07 to -0.16 by exchange. Wider terraces weren't tried. "], "meanings": "An adsorption energy is from the clean slab and the free atom, and is negative where the atom binds. The terrace's hop runs along the step, between the first and second rows behind the edge's own. A barrier for descending counts from the lowest site at the brink, or from the terrace's if the brink has none. An Ehrlich–Schwoebel barrier is the descent's saddle less that of the terrace's hop. In an exchange the adatom takes the place of an atom of the edge, and pushes it out to the step's foot. Exchange on the terrace and along the foot isn't covered, though on some (100) faces it is the terrace's easier move.", "energies_eV": {"barrier for hopping along the step's foot": {"r²SCAN+rVV10": 0.062, "PBEsol": 0.069, "RPBE": 0.048}, "barrier for descending by a hop": {"r²SCAN+rVV10": 0.188, "PBEsol": 0.215, "RPBE": 0.155}, "barrier for descending by exchange": {"r²SCAN+rVV10": 0.231, "PBEsol": 0.193, "RPBE": 0.173}, "adsorption energy at the step's foot": {"r²SCAN+rVV10": -2.675, "PBEsol": -2.703, "RPBE": -1.92}}, "not_found": ["r²SCAN+rVV10 has no barrier for hopping on the terrace, as its search found no stable site or no path for that."], "agreement_between_methods": ["The barrier for hopping along the step's foot spans 0.021 eV among these 3 methods, or 35% of their mean size.", "The adsorption energy at the step's foot spans 0.783 eV among these 3 methods, or 32% of their mean size.", "Of descent by a hop and descent by exchange, descent by a hop is lower in r²SCAN+rVV10, while descent by exchange is lower in PBEsol, while the two lie within 0.02 eV in RPBE.", "They agree on the sign of each energy that more than one of them gives."], "rates_per_second": {"about": "At 25, 100, 250 and 400 °C, for crossing one copy of that saddle from the site that its barrier counts from, by transition-state theory with no tunnelling or recrossing. Every method takes r²SCAN+rVV10's prefactors, which treat the adatom alone, on a held slab, as a quantum harmonic oscillator. The prefactors haven't been checked against measurements, and an error of 0.1 eV in a barrier changes a rate 49-fold at 25 °C and 5.6-fold at 400 °C.", "hopping along the step's foot": {"prefactor": "9.1e11, 9.1e11, 9.1e11, 9.1e11 (from vibrations of 1.0, 2.2 and 2.3 THz at the site, and 2.3 and 2.4 THz across the saddle)", "note": "The barrier is under 3 kT from 25 °C in r²SCAN+rVV10, PBEsol and RPBE. The motion is then no longer by separate hops, and the rate is only a scale.", "r²SCAN+rVV10": "8.1e10, 1.3e11, 2.3e11, 3.1e11", "PBEsol": "6.2e10, 1.1e11, 2.0e11, 2.8e11", "RPBE": "1.4e11, 2.0e11, 3.1e11, 4.0e11", "fastest_over_slowest": "2.3, 1.9, 1.6, 1.4"}, "descending by a hop": {"prefactor": "7.6e11, 7.6e11, 7.6e11, 7.6e11 (from vibrations of 0.7, 1.2 and 2.9 THz at the site, and 1.1 and 2.8 THz across the saddle)", "note": "The barrier is under 3 kT from 400 °C in RPBE. The motion is then no longer by separate hops, and the rate is only a scale.", "r²SCAN+rVV10": "5.0e8, 2.2e9, 1.2e10, 3.0e10", "PBEsol": "1.8e8, 9.5e8, 6.4e9, 1.9e10", "RPBE": "1.8e9, 6.1e9, 2.4e10, 5.2e10", "fastest_over_slowest": "10, 6.5, 3.8, 2.8"}, "descending by exchange": {"prefactor": "9.1e11, 9.1e11, 9.1e11, 9.1e11 (assumed to be that for hopping along the step's foot, so these rates may be tenfold off or more)", "note": "The barrier is under 3 kT from 400 °C in RPBE. The motion is then no longer by separate hops, and the rate is only a scale.", "r²SCAN+rVV10": "1.1e8, 6.9e8, 5.4e9, 1.7e10", "PBEsol": "5.0e8, 2.2e9, 1.3e10, 3.3e10", "RPBE": "1.1e9, 4.2e9, 2.0e10, 4.6e10", "fastest_over_slowest": "9.6, 6.1, 3.6, 2.7"}}, "sites_and_saddles_in_r²SCAN+rVV10": {"site at the brink": {"nearest_neighbours_A": "1 Zn at 2.82, 1 Zn at 2.87, 1 Zn at 2.90", "distance_beyond_the_edge's_row_A": -0.93, "height_over_the_edge's_row_A": 2.35, "most_displaced_atom_of_the_slab": "Zn, by 0.25 Å", "adatom's_Bader_charge_e": 0.28, "adatom's_Hirshfeld_moment_muB": 0.0, "change_in_the_work_function_eV": -0.07, "atoms_around_the_adatom_A": "In 0.00 0.00 0.00; Zn -0.07 -0.67 -2.74; Zn 1.24 1.60 -2.03; Zn -1.37 1.58 -2.02; Zn 2.51 -0.66 -2.44; Zn -2.66 -0.66 -2.45"}, "saddle of the descent by a hop": {"nearest_neighbours_A": "2 Zn at 2.77", "distance_beyond_the_edge's_row_A": 0.96, "height_over_the_edge's_row_A": 2.15, "most_displaced_atom_of_the_slab": "Zn, by 0.09 Å", "adatom's_Bader_charge_e": 0.32, "adatom's_Hirshfeld_moment_muB": 0.0, "change_in_the_work_function_eV": -0.21, "adatom's_rough_share_of_the_motion_along_the_path": 0.98, "atoms_around_the_adatom_A": "In 0.00 0.00 0.00; Zn 1.33 -0.34 -2.40; Zn -1.35 -0.34 -2.40; Zn -0.01 -2.54 -2.83; Zn -0.01 1.03 -4.21; Zn 3.88 -0.34 -2.31"}, "saddle of the descent by exchange": {"nearest_neighbours_A": "1 Zn at 2.65, 1 Zn at 2.79, 1 Zn at 2.84, 1 Zn at 2.89, 1 Zn at 3.10", "distance_beyond_the_edge's_row_A": -0.26, "height_over_the_edge's_row_A": 1.62, "most_displaced_atom_of_the_slab": "Zn, by 1.58 Å, with its neighbours 1 Zn at 2.53, 1 Zn at 2.58, 1 Zn at 2.59, 1 In at 2.65, 1 Zn at 2.66 Å", "adatom's_Bader_charge_e": 0.14, "adatom's_Hirshfeld_moment_muB": 0.0, "change_in_the_work_function_eV": 0.01, "adatom's_rough_share_of_the_motion_along_the_path": 0.32, "atoms_around_the_adatom_A": "In 0.00 0.00 0.00; Zn -0.61 2.19 -1.38; Zn 1.18 -1.61 -1.96; Zn -1.44 -1.61 -1.85; Zn 2.42 0.63 -1.45; Zn -2.67 0.63 -1.44; Zn -0.19 -0.17 -3.78; Zn 1.15 2.03 -3.37"}, "site at the step's foot": {"nearest_neighbours_A": "1 Zn at 2.88, 1 Zn at 2.89, 1 Zn at 2.93, 1 Zn at 2.94, 1 Zn at 3.09", "distance_beyond_the_edge's_row_A": 2.56, "height_over_the_edge's_row_A": 0.23, "most_displaced_atom_of_the_slab": "Zn, by 0.19 Å", "adatom's_Bader_charge_e": 0.24, "adatom's_Hirshfeld_moment_muB": 0.0, "change_in_the_work_function_eV": -0.03, "atoms_around_the_adatom_A": "In 0.00 0.00 0.00; Zn -1.29 -2.43 -0.87; Zn 1.32 -2.42 -0.87; Zn -1.29 1.17 -2.36; Zn 1.33 1.17 -2.35; Zn 0.02 -1.04 -2.91; Zn 0.02 3.25 -1.66; Zn -2.57 -1.02 -2.69; Zn 2.61 -1.02 -2.68"}, "saddle along the step's foot": {"nearest_neighbours_A": "1 Zn at 2.74, 1 Zn at 2.79", "distance_beyond_the_edge's_row_A": 2.65, "height_over_the_edge's_row_A": 0.28, "most_displaced_atom_of_the_slab": "Zn, by 0.24 Å", "adatom's_Bader_charge_e": 0.28, "adatom's_Hirshfeld_moment_muB": 0.0, "change_in_the_work_function_eV": -0.06, "adatom's_rough_share_of_the_motion_along_the_path": 0.95, "atoms_around_the_adatom_A": "In 0.00 0.00 0.00; Zn 0.01 -2.57 -0.94; Zn 0.01 1.14 -2.54; Zn -1.29 -1.10 -2.85; Zn 1.31 -1.10 -2.85; Zn -2.58 1.06 -2.34; Zn 2.61 1.06 -2.34; Zn -2.58 -2.46 -0.95; Zn 2.60 -2.47 -0.95; Zn -1.29 3.18 -1.75; Zn 1.32 3.18 -1.75"}}, "clean_surface": {"work_function_eV": {"r²SCAN+rVV10": 4.28, "PBEsol": 4.26, "RPBE": 3.95}}, "free_atom": {"moment_muB": {"r²SCAN+rVV10": 1.0, "PBEsol": 1.0, "RPBE": 1.0}}, "run_times": ["r²SCAN+rVV10 relaxation of a bulk metal in the DFT code (2 atoms): 10 s on 8 vCPUs (AMD EPYC).", "r²SCAN+rVV10 relaxation of a clean slab (108 atoms): 412 s on 16 vCPUs (AMD EPYC).", "search for sites and paths on the learned potential PET-MAD-S v1.6.0 (109 atoms): 355 s on 8 vCPUs (Intel Xeon).", "r²SCAN+rVV10 single points that steer the search in the DFT code, 6 runs (109 atoms): 10 to 23 s each on one H100.", "search for sites and paths on the learned potential PET-MAD-S v1.6.0, corrected to the DFT points so far, 4 runs (109 atoms): 377 to 674 s each on 8 vCPUs (AMD EPYC, Intel Xeon).", "r²SCAN+rVV10 points that settle a minimum, and its search for lower states, in the DFT code, 3 runs (109 atoms): 40 to 41 s each on one H100.", "r²SCAN+rVV10 points that settle a saddle, and its search for lower states, in the DFT code, 3 runs (109 atoms): 36 to 46 s each on one H100.", "r²SCAN+rVV10 single point of a clean slab, with the search for lower states, in the DFT code (108 atoms): 334 s on 16 vCPUs (AMD EPYC).", "r²SCAN+rVV10 states of a free atom in the DFT code (1 atoms): 169 s on 8 vCPUs (AMD EPYC).", "r²SCAN+rVV10 single points for the adatom's vibrations in the DFT code, 4 runs (109 atoms): 22 to 25 s each on one H100.", "PBEsol relaxation of a bulk metal in the DFT code (2 atoms): 8 s on 8 vCPUs (AMD EPYC).", "PBEsol relaxation of a clean slab, 2 runs (108 atoms): 30 to 215 s each on 16 vCPUs (AMD EPYC).", "PBEsol single point of a clean slab, with the search for lower states, in the DFT code (108 atoms): 244 s on 16 vCPUs (AMD EPYC).", "PBEsol states of a free atom in the DFT code (1 atoms): 49 s on 8 vCPUs (AMD EPYC).", "PBEsol points that settle a minimum, and its search for lower states, in the DFT code, 2 runs (109 atoms): 24 to 26 s each on one H100.", "PBEsol points that settle a saddle, and its search for lower states, in the DFT code, 3 runs (109 atoms): 29 to 35 s each on one H100.", "RPBE relaxation of a bulk metal in the DFT code (2 atoms): 8 s on 8 vCPUs (AMD EPYC).", "RPBE relaxation of a clean slab, 2 runs (108 atoms): 67 to 287 s each on 16 vCPUs (AMD EPYC).", "RPBE single point of a clean slab, with the search for lower states, in the DFT code (108 atoms): 259 s on 16 vCPUs (AMD EPYC).", "RPBE states of a free atom in the DFT code (1 atoms): 86 s on 8 vCPUs (AMD EPYC).", "RPBE points that settle a minimum, and its search for lower states, in the DFT code, 2 runs (109 atoms): 40 to 41 s each on one H100.", "RPBE points that settle a saddle, and its search for lower states, in the DFT code, 3 runs (109 atoms): 37 to 51 s each on one H100."]}